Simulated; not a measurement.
{"formula": "Ca8RuIn2", "space_group": "C2/m", "property": "a calculation that gave no result", "of": {"calculation": "a calculation of field gradients", "settings": {"element": "In", "spin_orbit": false}}, "method": {"name": "a calculation of field gradients, for the crystal as relaxed in r²SCAN", "program": "dft"}, "notes": ["The remaining notes are on the crystal's structure and ground state.", "r²SCAN can give a metal moments that are too large, or that the real one lacks, and can choose the wrong order."], "caution": "The crystal's structure or ground state is in some doubt; see the notes after the results.", "structure": {"cell": {"a": 18.412, "b": 5.499, "c": 7.234, "beta": 110.47}, "sites": [["Ca", "4i", 0.0964, 0, 0.4084], ["Ca", "4i", 0.1483, 0, 0.9425], ["Ca", "4i", 0.2958, 0, 0.7226], ["Ca", "4i", 0.4814, 0, 0.2087], ["Ru", "2a", 0, 0, 0], ["In", "4i", 0.3214, 0, 0.3035]], "relaxed_in": "r²SCAN", "starting_structure": "a calculated one from the Alexandria database"}, "ground_state": {"method": "r²SCAN", "program": "dft", "energy_above_hull_meV_per_atom": 67, "magnetic_order": "antiferromagnetic"}, "notes_on_the_results": {"notes": ["The electrons settled in another state when they were calculated again.", "The remaining notes are on the crystal's structure and ground state.", "In its magnetic order, a distortion strains the crystal by up to 0.3%, which is averaged out in the structure that is given.", "The ground state leaves out spin–orbit coupling, which is strong on Ru, and can change or remove the moments, and with them the order and any gap."]}, "run_times": {"this_calculation": ["r²SCAN single point with electric field gradients, 2 runs (22 atoms, 150 k-points, spin-polarised): 4.7 to 7.4 min each on 16 vCPUs (Intel Xeon)."]}}